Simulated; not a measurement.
{"film": "amorphous In–Ga–Zn oxide (In:Ga:Zn = 2:3:1)", "defect": "an oxygen vacancy", "method": "Plane-wave PAW DFT in VASP 6.6.1, with the potentials In_d, Ga_d_GW, Zn, O and H, at 450 eV, in a periodic amorphous cell of about 72 metal atoms, made self-consistent at the one k-point (¼, ¼, ¼). Each run begins with a rough one in PBEsol, which in a charged cell gives a BRMIX warning, as it starts from neutral atoms. Every run is a single point at a structure that r²SCAN relaxed in our DFT code, in a cell that a learned potential had quenched. A defect's structure is a minimum from a search about one site. It needn't be the lowest there, nor its charge the stable one. The cell has one defect for about 100 O, and a uniform background cancels any charge. Its O are matched to the perfect film's by the least movement, which also names any vacant site, and a distance from the defect is from the nearest of that site and its H. r²SCAN and LAK are meta-GGAs, and HSE06 is a screened hybrid. A shift is a core electron's binding energy, as XPS sees it, less its element's mean in the perfect cell. An initial-state shift has no hole, and is that of the depth of r²SCAN's 1s level, for the metals too. A shift with the hole comes from the cost in total energy of taking an electron from one atom's O 1s, In 3d, Ga 2p or Zn 2p shell and out of the cell, while the valence electrons relax, without spin, and the atoms and the other core electrons are held. That cost less the 1s level's depth is set against its mean over eight O, or two atoms of that metal, drawn at random from the perfect cell, and the difference is added to the initial-state shift. A defect's cell is aligned with the perfect one on the levels of the half of the atoms that lie furthest from the defect. The atoms described are any hydroxyl's O, the nearest metal to any H on metal and, where electrons are trapped, the nearby metal or pair of metals whose spheres gain most s electrons in r²SCAN. Beside an H, those must also match the metals that hold the electrons in our DFT code. If that leaves no O or no metal, the most changed one is added, which is that within 4 Å whose 1s level the defect moves most, up or down. In, Ga and Zn count as bonded to O within 2.65, 2.35 and 2.5 Å, and to H within 2.45, 2.2 and 2.25, and H to O within 1.3.", "film's_making": "The film is modelled by 8 cubic, periodic and stoichiometric cells of 174 atoms, with no surface and no hydrogen of their own. A learned potential cooled each from a melt, at 10 K/ps from 1,900 to 700 K, at no pressure. r²SCAN relaxed the cells to zero pressure, though a cube keeps a shear stress of about 1 GPa, and aged them: it put a vacancy (neutral, and +2) or a proton at each O, or a hydride beside each metal atom, relaxed, undid that and relaxed again, and kept any form that was over 0.04 eV lower with no O–O or metal–metal bond. A wider search can still find lower ones. A sputtered or ALD film isn't made so, and its structure may differ.", "known_errors": "An initial-state shift can have the wrong sign beside a defect: in our first 450 or so defects, r²SCAN's hole added 0.4 to 1.0 eV at a hydroxyl, and took 0.3 to 1.0 eV from a metal with trapped electrons, 0.2 ± 0.1 from a hydride's metal and 0.1 ± 0.2 from an O beside a vacancy. Beside a charged defect that was alone, with no free carriers, the shifts would be roughly 0.2 eV higher for each positive charge and lower for each negative one, which can be 100% of them, and that isn't added. The few drawn atoms leave the zero of the shifts with a hole unsure by about 0.04 eV, or 8% of a shift of 0.5 eV. In five defects' cells, a cutoff of 600 eV or four k-points moved r²SCAN's shifts by at most 0.01 eV, or 2% of their mean size. Between gases, such shifts were within about 5% of those of PySCF with all electrons, though each metal had only two or three gases. No larger cell was tried, and no second code has repeated a film.", "lab_check": "Against hydroxyls' measured O 1s shifts in eight crystalline hydroxides and oxyhydroxides, r²SCAN's were 14% (0.16 eV) off on average, mostly too small, which passes our bar of 25%. LAK's and HSE06's were 12% off. In amorphous InGaZnO₄, ZnGa₂O₄ and ZnAl₂O₄, seven separations of O 1s from a metal's line, less the same in that metal's own oxide, were 92% (0.23 eV) off in r²SCAN, which misses that bar, though the sources themselves scatter by 0.1 to 0.3 eV. The shifts of metal–metal bonds in GaSe and InSe had the right sign and were 33% too small, but are too few for a test. No shift at a vacancy or a hydride was checked.", "series": "XPS shifts: oxygen vacancies in amorphous In–Ga–Zn oxide (In:Ga:Zn = 2:3:1)", "cell": {"name": "cell 3, site 127", "atoms_with_no_defect": "In24 Ga36 Zn12 O102", "side_Å": 12.95, "film's_density_g/cm³": 5.81}, "charge": "0", "metals_about_the_vacant_site_in_the_perfect_film": "InGa2Zn", "atoms_within_4_Å_of_the_defect_or_described_below,_by_their_numbers_in_this_cell,_xyz_in_Å": "the vacant site: 0.00 0.00 0.00; In 4: 0.98 -0.84 -0.88; Ga 44: -1.51 -0.02 -0.77; Ga 37: 0.04 2.00 1.13; O 92: -1.35 2.26 -0.07; O 126: -0.28 0.86 2.49; O 158: -2.67 0.22 0.71; Zn 67: -0.76 -1.00 2.51; O 86: 0.25 -2.87 -0.49; O 153: 2.47 0.58 -1.57; O 75: 1.66 2.62 0.41; O 87: 0.29 -1.07 -2.96; O 143: -2.49 -1.57 -1.17; O 171: -1.92 1.02 -2.36; O 103: 2.60 -1.92 0.11; O 74: 0.81 -2.13 2.35; O 166: 0.49 2.32 -2.46; Ga 29: 2.00 2.36 -1.47; Ga 50: -1.15 2.84 -1.86; Ga 24: 1.38 -3.24 0.91; Ga 46: -3.35 1.98 0.53; O 119: -2.21 -2.21 2.42; In 6: -1.48 -3.45 -1.36; In 12: -3.47 -1.83 0.74", "atoms": [{"line": "O 1s of atom 126", "is": "the most changed O within 4 Å", "neighbours_(and_how_many_O_each_metal_has)": "Ga at 1.81 Å (4 O), Ga at 1.87 Å (4 O), Zn at 1.92 Å (4 O)", "from_the_defect_Å": 2.65, "in_the_perfect_film": "Ga at 1.82 Å (4 O), Ga at 1.85 Å (5 O), Zn at 1.94 Å (4 O)", "moved_from_there_Å": 0.1, "initial-state_shift_in_r²SCAN_eV": 0.51, "of_which_the_change_from_the_perfect_film_eV": 0.41, "shift_with_the_hole_eV": {"r²SCAN": 0.63, "LAK": 0.63, "HSE06": 0.64}}, {"line": "In 3d of atom 4", "is": "a metal with a share of the trapped electrons", "neighbours": "O at 2.17, 2.18, 2.19 and 2.20 Å; nearest metal Ga at 2.63 Å", "from_the_defect_Å": 1.56, "in_the_perfect_film": "O at 2.12, 2.12, 2.14, 2.14, 2.22 and 2.36 Å; nearest metal Ga at 3.06 Å", "moved_from_there_Å": 0.64, "s_electrons_gained_in_r²SCAN": 0.13, "initial-state_shift_in_r²SCAN_eV": 0.01, "of_which_the_change_from_the_perfect_film_eV": 0.25, "shift_with_the_hole_eV": {"r²SCAN": -0.41, "LAK": -0.45, "HSE06": -0.45}}, {"line": "Ga 2p of atom 44", "is": "a metal with a share of the trapped electrons", "neighbours": "O at 1.88, 1.90 and 1.95 Å; nearest metal In at 2.63 Å", "from_the_defect_Å": 1.7, "in_the_perfect_film": "O at 1.83, 1.88, 1.88 and 1.88 Å; nearest metal Ga at 3.01 Å", "moved_from_there_Å": 0.19, "s_electrons_gained_in_r²SCAN": 0.07, "initial-state_shift_in_r²SCAN_eV": -0.1, "of_which_the_change_from_the_perfect_film_eV": -0.01, "shift_with_the_hole_eV": {"r²SCAN": -0.64, "LAK": -0.66, "HSE06": -0.68}}], "other_atoms_within_4_Å": {"columns": "the atom (and its neighbours), its distance from the defect in Å, its initial-state shift in r²SCAN, and the change in that from the perfect film, in eV", "rows": ["Ga 37 (4 O, was 5 O) 2.30 0.52 0.28", "O 92 (Ga4) 2.63 0.26 0.10", "O 158 (InGa2) 2.78 -0.48 0.06", "Zn 67 (4 O) 2.80 0.24 0.22", "O 86 (In2Ga) 2.92 -0.68 -0.22", "O 153 (InGa2) 2.98 0.12 -0.11", "O 75 (Ga3) 3.13 1.04 0.22", "O 87 (In2Ga) 3.16 -0.22 -0.19", "O 143 (In2Ga) 3.17 -0.66 -0.16", "O 171 (InGa3) 3.21 0.12 -0.18", "O 103 (InGaZn2) 3.24 -0.22 -0.08", "O 74 (Ga2Zn) 3.28 -0.02 0.07", "O 166 (InGa2) 3.41 -0.17 -0.10", "Ga 29 (4 O) 3.43 0.12 -0.03", "Ga 50 (5 O) 3.59 0.12 -0.09", "Ga 24 (5 O) 3.64 -0.23 0.08", "Ga 46 (5 O) 3.93 -0.45 0.07", "O 119 (In2Zn2) 3.95 -0.05 0.01", "In 6 (6 O) 3.99 -0.61 -0.08", "In 12 (5 O, was 6 O) 3.99 0.01 -0.01"]}, "initial-state_shifts_in_r²SCAN_of_the_cell's_101_O": {"mean_change_from_the_perfect_film_of_the_13_within_4_Å_eV": -0.01, "greatest_eV": {"here": 1.04, "at_the_same_sites_in_the_perfect_film": 0.82}, "number_over_+0.8_eV": {"here": 3, "at_the_same_sites_in_the_perfect_film": 3}}, "mean_seconds_for_one_hole_on_16_vCPUs,_with_the_last_two_starting_from_r²SCAN's_orbitals": {"the start in PBEsol": 189, "r²SCAN": 293, "LAK": 370, "HSE06": 2446}, "run_times": ["r²SCAN ground state, with core levels and field gradients, in VASP, 2 runs (173 to 174 atoms): 784 to 871 s each on 16 vCPUs (AMD EPYC).", "single points with a core hole in r²SCAN, then LAK, then HSE06, in VASP, 3 runs (173 atoms): 2,907 to 3,944 s each on 16 vCPUs (AMD EPYC).", "LAK ground state, with core levels and field gradients, in VASP (173 atoms): 975 s on 16 vCPUs (Intel Xeon).", "HSE06 ground state, with core levels and field gradients, in VASP (173 atoms): 4,465 s on 16 vCPUs (Intel Xeon)."]}